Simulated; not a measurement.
{"formula": "Ag2Cu2AsO6", "space_group": "C2/m", "property": "altermagnetism and spin splitting", "method": {"name": "r²SCAN+U (U = 3 eV on Cu)", "program": "dft", "known_error": "Its classing of a given order agreed with a second analysis for all 137 antiferromagnets in our tests, so it is as sure as the calculated order and structure."}, "notes": ["These values belong to the calculated collinear order, which may well not be the real one, and another order would have others.", "In the calculated order, spins are opposed in all of the Cu–Cu pairs at 2.86 Å and in none at 3.04 Å. The real crystal's pattern can be another.", "The remaining notes are on the crystal's structure and ground state.", "r²SCAN+U can choose the wrong magnetic order, or give one to a crystal that really has none."], "caution": "The crystal's structure or ground state is in some doubt; see the notes after the results.", "structure": {"cell": {"a": 5.343, "b": 8.609, "c": 5.858, "beta": 100.51}, "sites": [["Ag", "4g", 0, 0.1645, 0], ["Cu", "4h", 0, 0.3339, 0.5], ["As", "2c", 0, 0, 0.5], ["O", "4i", 0.2736, 0, 0.3449], ["O", "8j", 0.1575, 0.1567, 0.6893]], "relaxed_in": "r²SCAN+U (U = 3 eV on Cu)", "starting_structure": "a calculated one from the Alexandria database"}, "values": {"is_altermagnet": false, "largest_spin_moment_within_a_sphere_μB": 0.7}, "ground_state": {"method": "r²SCAN+U", "program": "dft", "energy_above_hull_meV_per_atom": 59, "magnetic_order": "antiferromagnetic"}, "notes_on_the_results": {"notes": ["It isn't an altermagnet, since a translation takes one spin's atoms to the other's, which makes the two spins' bands the same at every k-point. None of the orders that were searched is one.", "The remaining notes are on the crystal's structure and ground state.", "The ground state's Fermi level lies about 0.3 eV below a gap of about 1.2 eV, with 2 holes between them for every 22 atoms.", "The crystal comes out as a metal with its U, which suits insulators: a U favours moments, and an order of charges or orbitals that would open a gap can be missed."]}}